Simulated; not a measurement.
{"series": "A molecule breaks one of a surface atom's bonds (the proton's relay: H₂O; the surface: Ge(100)-(2×1), with one H on each dimer atom; the site: 1; the bond: to *GeH (a dimer bond); the atom's end groups: H; the atom's bonds to the solid: 3)", "what_changes": "the etchant", "about": "These values are gathered from the members' own records, and the series may have further members that aren't given here. A pair of members is compared in the methods that have both. The methods disagree on it if two put it in opposite orders, each by more than any stated margin, and it's otherwise too close to tell if one is within that margin. Signs are counted likewise. A percentage is null where the mean size is within the margin. Agreement between methods doesn't show that they're right.", "quantities": [{"quantity": "the barrier from the lowest earlier minimum on the surface to the saddle, in eV", "methods_and_checks": ["Plane-wave PAW DFT on slabs in VASP 6.6.1, with no zero-point terms. A learned potential proposed the structures, r²SCAN+rVV10 converged them, and any other method is a single point on those. Where 17 saddles from the same search were set against experiments, mostly for small molecules on silicon and metals, r²SCAN+rVV10's energy from the gas was off by 0.38 eV on average (70% of their mean size), and too low in 16. Against seven measured activation energies of eliminations from silanes, halodisilanes and germanes in the gas, r²SCAN+rVV10 with zero-point terms was off by 0.18 eV on average (8%), and missed our mark on the changes between like reactions (0.28 eV off, or about 100% of their mean size). On those molecules ωB97M-V (7%) and CCSD(T) (5%) met our marks. The highest step of one atom's removal didn't predict the measured activation energies of eight whole etches of Si and SiO₂, and missed our mark. Three of those, all by halogens or their atoms, had a stage for which no path to a stable product was found, and the other five were off by 0.8 eV on average (about 80%). These checks, and any counts of repeated searches, are from calculations in our DFT code, another code. The quickest 26 of 28 steps that were searched afresh in both codes had the same sort of outcome, though in one a search found only a part of the path. Their r²SCAN+rVV10 barriers and other energies differed by a mean 0.018 eV (under 2%), and by at most 0.05 eV but for two reaction energies (0.13 and 0.28 eV), whose searches probably found different products. The other 2 weren't compared. RPBE has no dispersion term, so can put a state that dispersion binds, as it does a large adsorbed molecule, far too high. The methods' agreement is therefore also counted without it. A value “on a cluster” is a hybrid's on the slab, corrected to the named method on a cluster that is cut from it, and so isn't independent of that hybrid's."], "members": [{"member": "HF", "r²SCAN+rVV10": 1.55, "HSE06-D3(BJ)": 1.58, "rev-vdW-DF2": 1.37, "RPBE": 1.35, "ωB97M-V on a cluster": 1.64}, {"member": "H₂O", "r²SCAN+rVV10": 1.22, "HSE06-D3(BJ)": 1.24, "rev-vdW-DF2": 1.07, "RPBE": 1.12, "ωB97M-V on a cluster": 1.37}], "agreement": {"margin": 0.03, "all methods but RPBE and ωB97M-V on a cluster": {"on_each_member's_sign": {"agree": 2, "disagree": 0}, "on_each_pair's_order": {"agree": 1, "disagree": 0}}, "all methods": {"on_each_member's_sign": {"agree": 2, "disagree": 0}, "on_each_pair's_order": {"agree": 1, "disagree": 0}}, "HSE06-D3(BJ) against r²SCAN+rVV10": {"on_each_member's_sign": {"agree": 2, "disagree": 0}, "on_each_pair's_order": {"agree": 1, "disagree": 0}, "mean_difference": 0.025, "mean_absolute_difference_as_percent_of_the_mean_size": 1.8, "mean_absolute_difference_in_changes_between_members_as_percent_of_their_mean_size": 3.0}, "rev-vdW-DF2 against r²SCAN+rVV10": {"on_each_member's_sign": {"agree": 2, "disagree": 0}, "on_each_pair's_order": {"agree": 1, "disagree": 0}, "mean_difference": -0.165, "mean_absolute_difference_as_percent_of_the_mean_size": 11.9, "mean_absolute_difference_in_changes_between_members_as_percent_of_their_mean_size": 9.1}, "RPBE against r²SCAN+rVV10": {"on_each_member's_sign": {"agree": 2, "disagree": 0}, "on_each_pair's_order": {"agree": 1, "disagree": 0}, "mean_difference": -0.15, "mean_absolute_difference_as_percent_of_the_mean_size": 10.8, "mean_absolute_difference_in_changes_between_members_as_percent_of_their_mean_size": 30.3}, "ωB97M-V on a cluster against r²SCAN+rVV10": {"on_each_member's_sign": {"agree": 2, "disagree": 0}, "on_each_pair's_order": {"agree": 1, "disagree": 0}, "mean_difference": 0.12, "mean_absolute_difference_as_percent_of_the_mean_size": 8.7, "mean_absolute_difference_in_changes_between_members_as_percent_of_their_mean_size": 18.2}}}, {"quantity": "the largest rise on the whole way from the reactants to the products, any desorption included, in eV", "methods_and_checks": ["Plane-wave PAW DFT on slabs in VASP 6.6.1, with no zero-point terms. A learned potential proposed the structures, r²SCAN+rVV10 converged them, and any other method is a single point on those. Where 17 saddles from the same search were set against experiments, mostly for small molecules on silicon and metals, r²SCAN+rVV10's energy from the gas was off by 0.38 eV on average (70% of their mean size), and too low in 16. Against seven measured activation energies of eliminations from silanes, halodisilanes and germanes in the gas, r²SCAN+rVV10 with zero-point terms was off by 0.18 eV on average (8%), and missed our mark on the changes between like reactions (0.28 eV off, or about 100% of their mean size). On those molecules ωB97M-V (7%) and CCSD(T) (5%) met our marks. The highest step of one atom's removal didn't predict the measured activation energies of eight whole etches of Si and SiO₂, and missed our mark. Three of those, all by halogens or their atoms, had a stage for which no path to a stable product was found, and the other five were off by 0.8 eV on average (about 80%). These checks, and any counts of repeated searches, are from calculations in our DFT code, another code. The quickest 26 of 28 steps that were searched afresh in both codes had the same sort of outcome, though in one a search found only a part of the path. Their r²SCAN+rVV10 barriers and other energies differed by a mean 0.018 eV (under 2%), and by at most 0.05 eV but for two reaction energies (0.13 and 0.28 eV), whose searches probably found different products. The other 2 weren't compared. RPBE has no dispersion term, so can put a state that dispersion binds, as it does a large adsorbed molecule, far too high. The methods' agreement is therefore also counted without it. A value “on a cluster” is a hybrid's on the slab, corrected to the named method on a cluster that is cut from it, and so isn't independent of that hybrid's."], "members": [{"member": "HF", "r²SCAN+rVV10": 1.55, "HSE06-D3(BJ)": 1.58, "rev-vdW-DF2": 1.37, "RPBE": 1.35, "ωB97M-V on a cluster": 1.64}, {"member": "H₂O", "r²SCAN+rVV10": 1.22, "HSE06-D3(BJ)": 1.24, "rev-vdW-DF2": 1.07, "RPBE": 1.2, "ωB97M-V on a cluster": 1.37}], "agreement": {"margin": 0.03, "all methods but RPBE and ωB97M-V on a cluster": {"on_each_member's_sign": {"agree": 2, "disagree": 0}, "on_each_pair's_order": {"agree": 1, "disagree": 0}}, "all methods": {"on_each_member's_sign": {"agree": 2, "disagree": 0}, "on_each_pair's_order": {"agree": 1, "disagree": 0}}, "HSE06-D3(BJ) against r²SCAN+rVV10": {"on_each_member's_sign": {"agree": 2, "disagree": 0}, "on_each_pair's_order": {"agree": 1, "disagree": 0}, "mean_difference": 0.025, "mean_absolute_difference_as_percent_of_the_mean_size": 1.8, "mean_absolute_difference_in_changes_between_members_as_percent_of_their_mean_size": 3.0}, "rev-vdW-DF2 against r²SCAN+rVV10": {"on_each_member's_sign": {"agree": 2, "disagree": 0}, "on_each_pair's_order": {"agree": 1, "disagree": 0}, "mean_difference": -0.165, "mean_absolute_difference_as_percent_of_the_mean_size": 11.9, "mean_absolute_difference_in_changes_between_members_as_percent_of_their_mean_size": 9.1}, "RPBE against r²SCAN+rVV10": {"on_each_member's_sign": {"agree": 2, "disagree": 0}, "on_each_pair's_order": {"agree": 1, "disagree": 0}, "mean_difference": -0.11, "mean_absolute_difference_as_percent_of_the_mean_size": 7.9, "mean_absolute_difference_in_changes_between_members_as_percent_of_their_mean_size": 54.5}, "ωB97M-V on a cluster against r²SCAN+rVV10": {"on_each_member's_sign": {"agree": 2, "disagree": 0}, "on_each_pair's_order": {"agree": 1, "disagree": 0}, "mean_difference": 0.12, "mean_absolute_difference_as_percent_of_the_mean_size": 8.7, "mean_absolute_difference_in_changes_between_members_as_percent_of_their_mean_size": 18.2}}}, {"quantity": "the saddle's energy from the gas, in eV", "methods_and_checks": ["Plane-wave PAW DFT on slabs in VASP 6.6.1, with no zero-point terms. A learned potential proposed the structures, r²SCAN+rVV10 converged them, and any other method is a single point on those. Where 17 saddles from the same search were set against experiments, mostly for small molecules on silicon and metals, r²SCAN+rVV10's energy from the gas was off by 0.38 eV on average (70% of their mean size), and too low in 16. Against seven measured activation energies of eliminations from silanes, halodisilanes and germanes in the gas, r²SCAN+rVV10 with zero-point terms was off by 0.18 eV on average (8%), and missed our mark on the changes between like reactions (0.28 eV off, or about 100% of their mean size). On those molecules ωB97M-V (7%) and CCSD(T) (5%) met our marks. The highest step of one atom's removal didn't predict the measured activation energies of eight whole etches of Si and SiO₂, and missed our mark. Three of those, all by halogens or their atoms, had a stage for which no path to a stable product was found, and the other five were off by 0.8 eV on average (about 80%). These checks, and any counts of repeated searches, are from calculations in our DFT code, another code. The quickest 26 of 28 steps that were searched afresh in both codes had the same sort of outcome, though in one a search found only a part of the path. Their r²SCAN+rVV10 barriers and other energies differed by a mean 0.018 eV (under 2%), and by at most 0.05 eV but for two reaction energies (0.13 and 0.28 eV), whose searches probably found different products. The other 2 weren't compared. RPBE has no dispersion term, so can put a state that dispersion binds, as it does a large adsorbed molecule, far too high. The methods' agreement is therefore also counted without it. A value “on a cluster” is a hybrid's on the slab, corrected to the named method on a cluster that is cut from it, and so isn't independent of that hybrid's."], "members": [{"member": "HF", "r²SCAN+rVV10": 0.7, "HSE06-D3(BJ)": 0.86, "rev-vdW-DF2": 0.63, "RPBE": 1.34, "ωB97M-V on a cluster": 0.91}, {"member": "H₂O", "r²SCAN+rVV10": 0.54, "HSE06-D3(BJ)": 0.64, "rev-vdW-DF2": 0.48, "RPBE": 1.2, "ωB97M-V on a cluster": 0.75}], "agreement": {"margin": 0.03, "all methods but RPBE and ωB97M-V on a cluster": {"on_each_member's_sign": {"agree": 2, "disagree": 0}, "on_each_pair's_order": {"agree": 1, "disagree": 0}}, "all methods": {"on_each_member's_sign": {"agree": 2, "disagree": 0}, "on_each_pair's_order": {"agree": 1, "disagree": 0}}, "HSE06-D3(BJ) against r²SCAN+rVV10": {"on_each_member's_sign": {"agree": 2, "disagree": 0}, "on_each_pair's_order": {"agree": 1, "disagree": 0}, "mean_difference": 0.13, "mean_absolute_difference_as_percent_of_the_mean_size": 21.0, "mean_absolute_difference_in_changes_between_members_as_percent_of_their_mean_size": 37.5}, "rev-vdW-DF2 against r²SCAN+rVV10": {"on_each_member's_sign": {"agree": 2, "disagree": 0}, "on_each_pair's_order": {"agree": 1, "disagree": 0}, "mean_difference": -0.065, "mean_absolute_difference_as_percent_of_the_mean_size": 10.5, "mean_absolute_difference_in_changes_between_members_as_percent_of_their_mean_size": 6.2}, "RPBE against r²SCAN+rVV10": {"on_each_member's_sign": {"agree": 2, "disagree": 0}, "on_each_pair's_order": {"agree": 1, "disagree": 0}, "mean_difference": 0.65, "mean_absolute_difference_as_percent_of_the_mean_size": 104.8, "mean_absolute_difference_in_changes_between_members_as_percent_of_their_mean_size": 12.5}, "ωB97M-V on a cluster against r²SCAN+rVV10": {"on_each_member's_sign": {"agree": 2, "disagree": 0}, "on_each_pair's_order": {"agree": 1, "disagree": 0}, "mean_difference": 0.21, "mean_absolute_difference_as_percent_of_the_mean_size": 33.9, "mean_absolute_difference_in_changes_between_members_as_percent_of_their_mean_size": 0.0}}}, {"quantity": "the adsorption energy, in eV", "methods_and_checks": ["Plane-wave PAW DFT on slabs in VASP 6.6.1, with no zero-point terms. A learned potential proposed the structures, r²SCAN+rVV10 converged them, and any other method is a single point on those. Where 17 saddles from the same search were set against experiments, mostly for small molecules on silicon and metals, r²SCAN+rVV10's energy from the gas was off by 0.38 eV on average (70% of their mean size), and too low in 16. Against seven measured activation energies of eliminations from silanes, halodisilanes and germanes in the gas, r²SCAN+rVV10 with zero-point terms was off by 0.18 eV on average (8%), and missed our mark on the changes between like reactions (0.28 eV off, or about 100% of their mean size). On those molecules ωB97M-V (7%) and CCSD(T) (5%) met our marks. The highest step of one atom's removal didn't predict the measured activation energies of eight whole etches of Si and SiO₂, and missed our mark. Three of those, all by halogens or their atoms, had a stage for which no path to a stable product was found, and the other five were off by 0.8 eV on average (about 80%). These checks, and any counts of repeated searches, are from calculations in our DFT code, another code. The quickest 26 of 28 steps that were searched afresh in both codes had the same sort of outcome, though in one a search found only a part of the path. Their r²SCAN+rVV10 barriers and other energies differed by a mean 0.018 eV (under 2%), and by at most 0.05 eV but for two reaction energies (0.13 and 0.28 eV), whose searches probably found different products. The other 2 weren't compared. RPBE has no dispersion term, so can put a state that dispersion binds, as it does a large adsorbed molecule, far too high. The methods' agreement is therefore also counted without it. A value “on a cluster” is a hybrid's on the slab, corrected to the named method on a cluster that is cut from it, and so isn't independent of that hybrid's."], "members": [{"member": "HF", "r²SCAN+rVV10": -0.85, "HSE06-D3(BJ)": -0.73, "rev-vdW-DF2": -0.74, "RPBE": -0.01, "ωB97M-V on a cluster": -0.73}, {"member": "H₂O", "r²SCAN+rVV10": -0.68, "HSE06-D3(BJ)": -0.6, "rev-vdW-DF2": -0.6, "RPBE": 0.08, "ωB97M-V on a cluster": -0.62}], "agreement": {"margin": 0.03, "all methods but RPBE and ωB97M-V on a cluster": {"on_each_member's_sign": {"agree": 2, "disagree": 0}, "on_each_pair's_order": {"agree": 1, "disagree": 0}}, "all methods": {"on_each_member's_sign": {"agree": 0, "disagree": 1, "too_close_to_tell": 1}, "on_each_pair's_order": {"agree": 1, "disagree": 0}}, "HSE06-D3(BJ) against r²SCAN+rVV10": {"on_each_member's_sign": {"agree": 2, "disagree": 0}, "on_each_pair's_order": {"agree": 1, "disagree": 0}, "mean_difference": 0.1, "mean_absolute_difference_as_percent_of_the_mean_size": 13.1, "mean_absolute_difference_in_changes_between_members_as_percent_of_their_mean_size": 23.5}, "rev-vdW-DF2 against r²SCAN+rVV10": {"on_each_member's_sign": {"agree": 2, "disagree": 0}, "on_each_pair's_order": {"agree": 1, "disagree": 0}, "mean_difference": 0.095, "mean_absolute_difference_as_percent_of_the_mean_size": 12.4, "mean_absolute_difference_in_changes_between_members_as_percent_of_their_mean_size": 17.6}, "RPBE against r²SCAN+rVV10": {"on_each_member's_sign": {"agree": 0, "disagree": 1, "too_close_to_tell": 1}, "on_each_pair's_order": {"agree": 1, "disagree": 0}, "mean_difference": 0.8, "mean_absolute_difference_as_percent_of_the_mean_size": 104.6, "mean_absolute_difference_in_changes_between_members_as_percent_of_their_mean_size": 47.1}, "ωB97M-V on a cluster against r²SCAN+rVV10": {"on_each_member's_sign": {"agree": 2, "disagree": 0}, "on_each_pair's_order": {"agree": 1, "disagree": 0}, "mean_difference": 0.09, "mean_absolute_difference_as_percent_of_the_mean_size": 11.8, "mean_absolute_difference_in_changes_between_members_as_percent_of_their_mean_size": 35.3}}}, {"quantity": "the reaction energy, in eV", "methods_and_checks": ["Plane-wave PAW DFT on slabs in VASP 6.6.1, with no zero-point terms. A learned potential proposed the structures, r²SCAN+rVV10 converged them, and any other method is a single point on those. Where 17 saddles from the same search were set against experiments, mostly for small molecules on silicon and metals, r²SCAN+rVV10's energy from the gas was off by 0.38 eV on average (70% of their mean size), and too low in 16. Against seven measured activation energies of eliminations from silanes, halodisilanes and germanes in the gas, r²SCAN+rVV10 with zero-point terms was off by 0.18 eV on average (8%), and missed our mark on the changes between like reactions (0.28 eV off, or about 100% of their mean size). On those molecules ωB97M-V (7%) and CCSD(T) (5%) met our marks. The highest step of one atom's removal didn't predict the measured activation energies of eight whole etches of Si and SiO₂, and missed our mark. Three of those, all by halogens or their atoms, had a stage for which no path to a stable product was found, and the other five were off by 0.8 eV on average (about 80%). These checks, and any counts of repeated searches, are from calculations in our DFT code, another code. The quickest 26 of 28 steps that were searched afresh in both codes had the same sort of outcome, though in one a search found only a part of the path. Their r²SCAN+rVV10 barriers and other energies differed by a mean 0.018 eV (under 2%), and by at most 0.05 eV but for two reaction energies (0.13 and 0.28 eV), whose searches probably found different products. The other 2 weren't compared. RPBE has no dispersion term, so can put a state that dispersion binds, as it does a large adsorbed molecule, far too high. The methods' agreement is therefore also counted without it. A value “on a cluster” is a hybrid's on the slab, corrected to the named method on a cluster that is cut from it, and so isn't independent of that hybrid's."], "members": [{"member": "HF", "note": "It's to the lowest product found. The path's own is -0.34 eV in r²SCAN+rVV10. ", "r²SCAN+rVV10": -0.45, "HSE06-D3(BJ)": -0.3, "rev-vdW-DF2": -0.36, "RPBE": 0.0}, {"member": "H₂O", "note": "It's to the lowest product found. The path's own is +0.05 eV in r²SCAN+rVV10. ", "r²SCAN+rVV10": -0.04, "HSE06-D3(BJ)": 0.06, "rev-vdW-DF2": 0.02, "RPBE": 0.45}], "agreement": {"margin": 0.03, "all methods but RPBE": {"on_each_member's_sign": {"agree": 1, "disagree": 1}, "on_each_pair's_order": {"agree": 1, "disagree": 0}}, "all methods": {"on_each_member's_sign": {"agree": 0, "disagree": 1, "too_close_to_tell": 1}, "on_each_pair's_order": {"agree": 1, "disagree": 0}}, "HSE06-D3(BJ) against r²SCAN+rVV10": {"on_each_member's_sign": {"agree": 1, "disagree": 1}, "on_each_pair's_order": {"agree": 1, "disagree": 0}, "mean_difference": 0.125, "mean_absolute_difference_as_percent_of_the_mean_size": 51.0, "mean_absolute_difference_in_changes_between_members_as_percent_of_their_mean_size": 12.2}, "rev-vdW-DF2 against r²SCAN+rVV10": {"on_each_member's_sign": {"agree": 1, "disagree": 0, "too_close_to_tell": 1}, "on_each_pair's_order": {"agree": 1, "disagree": 0}, "mean_difference": 0.075, "mean_absolute_difference_as_percent_of_the_mean_size": 30.6, "mean_absolute_difference_in_changes_between_members_as_percent_of_their_mean_size": 7.3}, "RPBE against r²SCAN+rVV10": {"on_each_member's_sign": {"agree": 0, "disagree": 1, "too_close_to_tell": 1}, "on_each_pair's_order": {"agree": 1, "disagree": 0}, "mean_difference": 0.47, "mean_absolute_difference_as_percent_of_the_mean_size": 191.8, "mean_absolute_difference_in_changes_between_members_as_percent_of_their_mean_size": 9.8}}}]}